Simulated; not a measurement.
{"formula": "In2HfBr5Cl", "space_group": "I4mm", "property": "spin–orbit splittings at the band edges", "method": {"name": "r²SCAN with spin–orbit coupling", "program": "dft", "known_error": "In our tests on 11 semiconductors with no atom heavier than tellurium, r²SCAN's split-off energies were typically 5% under the measured ones (in Carrier and Wei, arXiv:cond-mat/0403409), while its gaps are usually too narrow, and its spin splittings have had only one test against measurement (Sakano et al., arXiv:1205.3005)."}, "notes": ["The bands, and so the gap, were made self-consistent with spin–orbit coupling, with no atom moved.", "Coordinates of k are in the reciprocal axes of the conventional cell.", "The remaining notes are on the crystal's structure and ground state.", "The gap of a halide in r²SCAN+rVV10 is typically 25 to 35% too narrow, by our tests."], "caution": "The crystal's structure or ground state is in some doubt; see the notes after the results.", "structure": {"cell": {"a": 7.375, "c": 10.243}, "sites": [["In", "4b", 0, 0.5, 0], ["Hf", "2a", 0, 0, 0.2161], ["Br", "2a", 0, 0, 0.9622], ["Br", "8c", 0.2499, 0.2499, 0.2092], ["Cl", "2a", 0, 0, 0.4517]], "relaxed_in": "r²SCAN+rVV10", "starting_structure": "a calculated one from the Alexandria database"}, "values": {"r²SCAN_gap_without_the_coupling_eV": 2.98, "r²SCAN_gap_with_the_coupling_eV": 2.91, "valence_top_at": "near k = (0.04, 0.04, 1)", "conduction_bottom_at": "Γ", "valence_spin_splitting_meV": 29, "valence_spin_splitting_coefficient_α_eV_Å": 0.3, "conduction_split_off_energy_eV": 0.25, "conduction_spin_splitting_meV": 0, "conduction_spin_splitting_coefficient_α_eV_Å": "under 0.05"}, "ground_state": {"method": "r²SCAN+rVV10", "program": "dft", "energy_above_hull_meV_per_atom": 12, "magnetic_order": "none"}, "notes_on_the_results": {"notes": ["Without the coupling, the conduction edge at Γ has three levels within 150 meV. With it, the second pair of levels there lies 114 meV higher than the first, and the third 327 meV higher. That fits one threefold level which the crystal field has split, with a split-off energy of 246 meV, though the levels' orbitals weren't examined.", "Without the coupling, the valence edge isn't a threefold level that lies clear of the other bands, so it gets no split-off energy.", "Spins at the valence edge: the band's two branches lie 29 meV apart. The edge lies 0.050 Å⁻¹ from the zone-boundary point k = (0, 0, 1), where time reversal makes them meet, and 8.3 meV higher than the band there. Near that point they part by 2αk, with a linear coefficient α of 0.30 eV Å across [0 0 1] and next to nothing along it. The spins circle round the point at right angles to k, in Rashba's pattern. Their component along any one axis makes up at most 50% of their squared length, with each direction of k weighted by its splitting squared. Rashba's pattern makes up 100% of the spins' squared length, with the same weights.", "Spins at the conduction edge: the band's two branches lie within 1 meV of each other. Near Γ they have no splitting that is linear in k, or one with a coefficient under 0.05 eV Å. The fit gives about 0.023, which is too small to be resolved here.", "The remaining notes are on the crystal's structure and ground state.", "The crystal's relaxation moved far from the starting structure."]}, "run_times": {"this_property": ["r²SCAN single point, 2 runs (9 atoms): 7 s (45 k-points) and 12 s (5×5×5 k-mesh) on 4 vCPUs (Intel Xeon).", "r²SCAN single point with band energies, 2 runs (9 atoms, 45 k-points): 10 s (bands at 6 k-points) and 12 s (bands at 38 k-points) on 4 vCPUs (Intel Xeon).", "r²SCAN+SOC single point with band energies (9 atoms, 45 k-points, with a search for the band edges over many further k-points): 19 s on 16 vCPUs (AMD EPYC).", "Together these used 7.8 vCPU-minutes."]}}